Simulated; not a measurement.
{"series": "Permittivity and gap: perovskite LaLuO₃, as a (hkl) film at 0% biaxial strain", "what_changes": "the film's plane", "about": "These values are gathered from the members' own records, and the series may have further members that aren't given here. A pair of members is compared in the methods that have both. The methods disagree on it if two put it in opposite orders, each by more than any stated margin, and it's otherwise too close to tell if one is within that margin. Signs are counted likewise. A percentage is null where the mean size is within the margin. Agreement between methods doesn't show that they're right.", "quantities": [{"quantity": "1000 over the static permittivity normal to the film", "methods_and_checks": ["DFT in VASP at 0 K, in small ordered cells, from structures that the learned potential PET-MAD proposed. Each functional has its own relaxations. A ferroelectric cell's permittivity is that of one frozen domain. So a dopant or strain that makes it more polar can lower it here, and yet raise it at room temperature, by bringing the Curie point nearer. No such permittivity has a check against measurements. Of the checks against measurements that bear on such cells, r²SCAN+rVV10 passed 2 and missed 1, as the members' records say."], "members": [{"member": "(001)", "r²SCAN+rVV10": 36.4, "PBEsol": 35.1, "LDA": 37.0}, {"member": "(110)", "r²SCAN+rVV10": 32.2, "PBEsol": 29.5, "LDA": 31.8}, {"member": "(111)", "r²SCAN+rVV10": 32.8, "PBEsol": 31.0, "LDA": 32.6}], "agreement": {"margin": 0.5, "all methods": {"on_each_member's_sign": {"agree": 3, "disagree": 0}, "on_each_pair's_order": {"agree": 3, "disagree": 0}}, "PBEsol against r²SCAN+rVV10": {"on_each_member's_sign": {"agree": 3, "disagree": 0}, "on_each_pair's_order": {"agree": 3, "disagree": 0}, "mean_difference": -1.93, "mean_absolute_difference_as_percent_of_the_mean_size": 5.7, "mean_absolute_difference_in_changes_between_members_as_percent_of_their_mean_size": 33.3}, "LDA against r²SCAN+rVV10": {"on_each_member's_sign": {"agree": 3, "disagree": 0}, "on_each_pair's_order": {"agree": 3, "disagree": 0}, "mean_difference": 0.0, "mean_absolute_difference_as_percent_of_the_mean_size": 1.2, "mean_absolute_difference_in_changes_between_members_as_percent_of_their_mean_size": 23.8}}}, {"quantity": "1000 over the mean static permittivity", "methods_and_checks": ["DFT in VASP at 0 K, in small ordered cells, from structures that the learned potential PET-MAD proposed. Each functional has its own relaxations. A ferroelectric cell's permittivity is that of one frozen domain. So a dopant or strain that makes it more polar can lower it here, and yet raise it at room temperature, by bringing the Curie point nearer. No such permittivity has a check against measurements. Of the checks against measurements that bear on such cells, r²SCAN+rVV10 passed 2 and missed 1, as the members' records say."], "members": [{"member": "(001)", "r²SCAN+rVV10": 34.4, "PBEsol": 32.3, "LDA": 34.1}, {"member": "(110)", "r²SCAN+rVV10": 33.5, "PBEsol": 31.3, "LDA": 33.5}, {"member": "(111)", "r²SCAN+rVV10": 33.8, "PBEsol": 32.0, "LDA": 33.7}], "agreement": {"margin": 0.5, "all methods": {"on_each_member's_sign": {"agree": 3, "disagree": 0}, "on_each_pair's_order": {"agree": 1, "disagree": 0, "too_close_to_tell": 2}}, "PBEsol against r²SCAN+rVV10": {"on_each_member's_sign": {"agree": 3, "disagree": 0}, "on_each_pair's_order": {"agree": 1, "disagree": 0, "too_close_to_tell": 2}, "mean_difference": -2.03, "mean_absolute_difference_as_percent_of_the_mean_size": 6.0, "mean_absolute_difference_in_changes_between_members_as_percent_of_their_mean_size": 44.4}, "LDA against r²SCAN+rVV10": {"on_each_member's_sign": {"agree": 3, "disagree": 0}, "on_each_pair's_order": {"agree": 1, "disagree": 0, "too_close_to_tell": 2}, "mean_difference": -0.133, "mean_absolute_difference_as_percent_of_the_mean_size": 0.4, "mean_absolute_difference_in_changes_between_members_as_percent_of_their_mean_size": 33.3}}}, {"quantity": "the permittivity between fields of ±1 MV/cm normal to the film", "methods_and_checks": ["DFT in VASP at 0 K, in small ordered cells, from structures that the learned potential PET-MAD proposed. Each functional has its own relaxations. For such cells it has no check against measurements."], "members": [{"member": "(001)", "r²SCAN+rVV10": 27.7, "PBEsol": 28.6, "LDA": 27.2}, {"member": "(110)", "r²SCAN+rVV10": 31.0, "PBEsol": 34.0, "LDA": 31.6}, {"member": "(111)", "r²SCAN+rVV10": 30.7, "PBEsol": 32.2, "LDA": 30.7}], "agreement": {"margin": 0.9, "all methods": {"on_each_member's_sign": {"agree": 3, "disagree": 0}, "on_each_pair's_order": {"agree": 2, "disagree": 0, "too_close_to_tell": 1}}, "PBEsol against r²SCAN+rVV10": {"on_each_member's_sign": {"agree": 3, "disagree": 0}, "on_each_pair's_order": {"agree": 2, "disagree": 0, "too_close_to_tell": 1}, "mean_difference": 1.8, "mean_absolute_difference_as_percent_of_the_mean_size": 6.0, "mean_absolute_difference_in_changes_between_members_as_percent_of_their_mean_size": 63.6}, "LDA against r²SCAN+rVV10": {"on_each_member's_sign": {"agree": 3, "disagree": 0}, "on_each_pair's_order": {"agree": 2, "disagree": 0, "too_close_to_tell": 1}, "mean_difference": 0.0333, "mean_absolute_difference_as_percent_of_the_mean_size": 1.2, "mean_absolute_difference_in_changes_between_members_as_percent_of_their_mean_size": 33.3}}}, {"quantity": "the gap, in eV", "methods_and_checks": ["DFT in VASP at 0 K, in small ordered cells, from structures that the learned potential PET-MAD proposed. Each functional has its own relaxations, but for the hybrids and any G₀W₀, which are on the r²SCAN+rVV10 structures. Of the checks against measurements that bear on such cells, HSE06 passed 1 and missed none, as the members' records say."], "members": [{"member": "(001)", "r²SCAN+rVV10": 5.12, "PBEsol": 4.51, "LDA": 4.44, "HSE06": 6.59, "dielectric-dependent hybrid": 6.97}, {"member": "(110)", "r²SCAN+rVV10": 5.12, "PBEsol": 4.51, "LDA": 4.45, "HSE06": 6.55, "dielectric-dependent hybrid": 6.94}, {"member": "(111)", "r²SCAN+rVV10": 5.14, "PBEsol": 4.53, "LDA": 4.47, "HSE06": 6.59, "dielectric-dependent hybrid": 6.98}], "agreement": {"margin": 0.02, "all methods": {"on_each_member's_sign": {"agree": 3, "disagree": 0}, "on_each_pair's_order": {"agree": 0, "disagree": 0, "too_close_to_tell": 3}}, "PBEsol against r²SCAN+rVV10": {"on_each_member's_sign": {"agree": 3, "disagree": 0}, "on_each_pair's_order": {"agree": 0, "disagree": 0, "too_close_to_tell": 3}, "mean_difference": -0.61, "mean_absolute_difference_as_percent_of_the_mean_size": 11.9, "mean_absolute_difference_in_changes_between_members_as_percent_of_their_mean_size": null}, "LDA against r²SCAN+rVV10": {"on_each_member's_sign": {"agree": 3, "disagree": 0}, "on_each_pair's_order": {"agree": 0, "disagree": 0, "too_close_to_tell": 3}, "mean_difference": -0.673, "mean_absolute_difference_as_percent_of_the_mean_size": 13.1, "mean_absolute_difference_in_changes_between_members_as_percent_of_their_mean_size": null}, "HSE06 against r²SCAN+rVV10": {"on_each_member's_sign": {"agree": 3, "disagree": 0}, "on_each_pair's_order": {"agree": 0, "disagree": 0, "too_close_to_tell": 3}, "mean_difference": 1.45, "mean_absolute_difference_as_percent_of_the_mean_size": 28.3, "mean_absolute_difference_in_changes_between_members_as_percent_of_their_mean_size": null}, "dielectric-dependent hybrid against r²SCAN+rVV10": {"on_each_member's_sign": {"agree": 3, "disagree": 0}, "on_each_pair's_order": {"agree": 0, "disagree": 0, "too_close_to_tell": 3}, "mean_difference": 1.84, "mean_absolute_difference_as_percent_of_the_mean_size": 35.8, "mean_absolute_difference_in_changes_between_members_as_percent_of_their_mean_size": null}}}]}